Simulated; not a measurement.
{"formula": "YOF", "space_group": "Fddd", "property": "Seebeck coefficient against doping and temperature", "of": {"carriers": "holes"}, "method": {"name": "Boltzmann equation at a constant relaxation time, on HSE06's bands with spin–orbit coupling, as our own script fitted them to its levels and r²SCAN's", "program": "The DFT code and BoltzTraP2 26.3.1", "known_error": "In our only tests with gaps over 1 eV in r²SCAN, on three oxides and TiCoSb, whose gaps reach 2.2 eV, it fell short of all 14 measured coefficients, typically by a third."}, "notes": ["BoltzTraP2 interpolated the bands from 211 k-points that symmetry leaves distinct, and misses further points near the edges by about 2 meV.", "Each mass is that of one parabolic band with as many holes and the same conductivity or Seebeck coefficient.", "The values without an axis are for grains of all orientations side by side.", "While one sign of carrier conducts, the coefficient depends on how the relaxation time changes with energy, and not on its length. The second set of values has scattering in proportion to the density of states, which in doped crystals missed measurements by more, nearly always falling short, and sometimes had the wrong sign.", "Doping only moves the Fermi level in the static crystal's bands, which is crude at 10²¹ per cm³. Phonon drag and polarons are left out, and whether the crystal can be so doped or so heated isn't calculated.", "The remaining notes are on the crystal's structure and ground state.", "The gap in r²SCAN is typically 20 to 30% too narrow, by our tests."], "caution": "Some of these results are doubtful; see the notes after them.", "structure": {"origin_choice": 2, "cell": {"a": 7.367, "b": 8.742, "c": 10.716}, "sites": [["Y", "16f", 0.125, 0.4248, 0.125], ["O", "16g", 0.125, 0.125, 0.4919], ["F", "16c", 0, 0, 0]], "relaxed_in": "r²SCAN", "starting_structure": "a calculated one from the Open Quantum Materials Database"}, "values": {"net_doping_per_cm3": [1e+18, 1e+19, 1e+20, 1e+21], "seebeck_coefficient_microvolt_per_K": {"300 K": [696, 498, 305, 146], "600 K": [799, 601, 404, 213], "900 K": [839, 641, 442, 246]}, "seebeck_coefficient_with_scattering_by_density_of_states_microvolt_per_K": {"300 K": [609, 411, 218, 61], "600 K": [718, 520, 323, 140], "900 K": [780, 582, 384, 193]}, "seebeck_coefficient_by_axis_microvolt_per_K": {"a": {"300 K": [687, 489, 296, 135], "600 K": [788, 589, 392, 202], "900 K": [830, 632, 434, 238]}, "b": {"300 K": [728, 530, 338, 177], "600 K": [830, 631, 433, 239], "900 K": [858, 659, 461, 262]}, "c": {"300 K": [695, 497, 305, 148], "600 K": [799, 601, 403, 212], "900 K": [839, 640, 442, 246]}}, "conductivity_over_relaxation_time_1e18_per_ohm_m_s": {"300 K": [0.013, 0.13, 1.3, 12], "600 K": [0.0097, 0.097, 0.96, 9.0], "900 K": [0.0074, 0.074, 0.73, 6.9]}, "conductivity_over_relaxation_time_by_axis_1e18_per_ohm_m_s": {"a": {"300 K": [0.019, 0.19, 1.8, 16], "600 K": [0.013, 0.13, 1.3, 11], "900 K": [0.0092, 0.092, 0.91, 8.5]}, "b": {"300 K": [0.005, 0.05, 0.5, 5.3], "600 K": [0.0049, 0.049, 0.49, 4.8], "900 K": [0.0042, 0.042, 0.42, 4.1]}, "c": {"300 K": [0.016, 0.16, 1.5, 14], "600 K": [0.012, 0.12, 1.1, 11], "900 K": [0.0088, 0.088, 0.87, 8.2]}}, "fermi_level_below_the_valence_band_top_eV": {"300 K": [-0.14, -0.08, -0.02, 0.06], "600 K": [-0.35, -0.23, -0.11, 0.02], "900 K": [-0.59, -0.41, -0.23, -0.05]}, "conductivity_mass_in_electron_masses": {"300 K": [2.2, 2.2, 2.2, 2.4], "600 K": [2.9, 2.9, 2.9, 3.1], "900 K": [3.8, 3.8, 3.8, 4.1]}, "seebeck_mass_in_electron_masses": {"300 K": [4.8, 4.8, 4.9, 5.9], "600 K": [5.3, 5.3, 5.3, 5.4], "900 K": [4.8, 4.8, 4.8, 4.7]}, "highest_power_factor_over_relaxation_time_1e10_W_per_m_K2_s": {"300 K": 25, "600 K": 41, "900 K": 42}, "doping_at_that_power_factor_per_cm3": {"300 K": 1e+21, "600 K": 1e+21, "900 K": 1e+21}, "seebeck_coefficient_at_that_power_factor_microvolt_per_K": {"300 K": 146, "600 K": 213, "900 K": 246}, "gap_of_these_bands_eV": 6.65}, "ground_state": {"method": "r²SCAN", "program": "dft", "energy_above_hull_meV_per_atom": 64, "magnetic_order": "none"}, "notes_on_the_results": {"notes": ["The bands are r²SCAN's, corrected by a fit to HSE06's own levels at 41 k-points. Near the edges the fit misses a point that is left out of it by about 2 meV, on average.", "The bands have a gap of 6.65 eV, against a gap of 5.58 eV in r²SCAN with spin–orbit coupling.", "Within 0.3 eV of their top, the valence bands have maxima at a point near k = (0.5, 0, 0) (2 valleys), at a point near k = (0.63, 0.01, 0.01) (2 valleys, 0.09 eV lower), at the zone-boundary point k = (0, 0, 1) (one valley, 0.10 eV lower) and at Γ (one valley, 0.17 eV lower). Here k is in the reciprocal axes of the conventional cell. Valleys with a barrier of under 15 meV between them count as one.", "The highest power factor is sought among the dopings of 10¹⁷ to 10²¹ per cm³ that give the coefficient the carriers' own sign, and leave the Fermi level within 0.5 eV of the gap. At 300, 600 and 900 K it is still rising at one of those limits.", "The remaining notes are on the crystal's structure and ground state.", "The crystal lies 64 meV per atom above another structure of this formula, a measured one (COD 2106385) in space group R-3m."]}, "run_times": {"this_property": ["r²SCAN+SOC single point with band energies, 5 runs (12 atoms, 4×4×4 k-mesh): from 8 s (bands at 8 k-points) to 21 s (bands at 92 k-points) on 16 vCPUs (AMD EPYC), summing to 70 s.", "Gaussian-process model of a hybrid's correction to the bands, 3 runs: 2 s each on 4 vCPUs (AMD EPYC), summing to 6 s.", "HSE06+SOC single point with band energies, 2 runs (12 atoms, 3×3×3 k-mesh, light settings): 62 s (bands at 15 k-points) and 63 s (bands at 18 k-points) on 16 vCPUs (AMD EPYC).", "BoltzTraP2, band interpolation and Boltzmann transport (12 atoms, 10 bands, 211 irreducible k-points): 8 s on 4 vCPUs (AMD EPYC).", "BoltzTraP2, band interpolation and search for valleys (12 atoms, 10 bands, 211 irreducible k-points): 4 s on 4 vCPUs (AMD EPYC).", "Together these used 53 vCPU-minutes."]}}